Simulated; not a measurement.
{"series": "exchange with a surface group, as the site's atoms change (reaction: AsH₃(g) + H* → AsH₂* + H₂(g); crystal: Si; face: (001)-2×1; cover of the other sites: H)", "what_changes": "the site's atoms", "about": "These values are gathered from the members' own records, and the series may have further members that aren't given here. A pair of members is compared in the methods that have both. The methods disagree on it if two put it in opposite orders, each by more than any stated margin, and it's otherwise too close to tell if one is within that margin. Signs are counted likewise. A percentage is null where the mean size is within the margin. Agreement between methods doesn't show that they're right.", "quantities": [{"quantity": "the barrier from the lowest earlier minimum on the surface to the saddle, in eV", "methods_and_checks": ["Plane-wave PAW DFT on slabs in the DFT code, with no zero-point terms. A learned potential proposed the structures, r²SCAN+rVV10 converged them, and any other method is a single point on those. This sort of step hasn't been checked against measurements. Where 17 of our saddles' energies from the gas were set against experiments, mostly for small molecules on silicon and metals, r²SCAN+rVV10 was off by 0.38 eV on average (70% of their mean size), and too low in 16. On the same structures the error was 0.30 eV (55%) in rev-vdW-DF2, 0.28 eV (51%) in RPBE. RPBE has no dispersion term, so can put a state that dispersion binds, as it does a large adsorbed molecule, far too high. The methods' agreement is therefore also counted without it. A value “on a cluster” is a hybrid's on the slab, corrected to the named method on a cluster that is cut from it, and so isn't independent of that hybrid's."], "members": [{"member": "at a surface Ge atom next to Ge", "r²SCAN+rVV10": 1.87, "CCSD(T) on a cluster": 2.27, "HSE06-D3(BJ)": 1.96, "rev-vdW-DF2": 1.66, "RPBE": 1.71, "ωB97M-V": 2.36}, {"member": "at a surface Ge atom next to Si", "r²SCAN+rVV10": 1.87, "CCSD(T) on a cluster": 2.27, "HSE06-D3(BJ)": 1.95, "rev-vdW-DF2": 1.66, "RPBE": 1.71, "ωB97M-V": 2.36}, {"member": "at a surface Si atom", "r²SCAN+rVV10": 2.04, "CCSD(T) on a cluster": 2.43, "HSE06-D3(BJ)": 2.09, "rev-vdW-DF2": 1.9, "RPBE": 1.97, "ωB97M-V": 2.47}], "agreement": {"margin": 0.03, "all methods but CCSD(T) on a cluster and RPBE": {"on_each_member's_sign": {"agree": 3, "disagree": 0}, "on_each_pair's_order": {"agree": 2, "disagree": 0, "too_close_to_tell": 1}}, "all methods": {"on_each_member's_sign": {"agree": 3, "disagree": 0}, "on_each_pair's_order": {"agree": 2, "disagree": 0, "too_close_to_tell": 1}}, "HSE06-D3(BJ) against r²SCAN+rVV10": {"on_each_member's_sign": {"agree": 3, "disagree": 0}, "on_each_pair's_order": {"agree": 2, "disagree": 0, "too_close_to_tell": 1}, "mean_difference": 0.0733, "mean_absolute_difference_as_percent_of_the_mean_size": 3.8, "mean_absolute_difference_in_changes_between_members_as_percent_of_their_mean_size": 23.5}, "rev-vdW-DF2 against r²SCAN+rVV10": {"on_each_member's_sign": {"agree": 3, "disagree": 0}, "on_each_pair's_order": {"agree": 2, "disagree": 0, "too_close_to_tell": 1}, "mean_difference": -0.187, "mean_absolute_difference_as_percent_of_the_mean_size": 9.7, "mean_absolute_difference_in_changes_between_members_as_percent_of_their_mean_size": 41.2}, "ωB97M-V against r²SCAN+rVV10": {"on_each_member's_sign": {"agree": 3, "disagree": 0}, "on_each_pair's_order": {"agree": 2, "disagree": 0, "too_close_to_tell": 1}, "mean_difference": 0.47, "mean_absolute_difference_as_percent_of_the_mean_size": 24.4, "mean_absolute_difference_in_changes_between_members_as_percent_of_their_mean_size": 35.3}, "CCSD(T) on a cluster against r²SCAN+rVV10": {"on_each_member's_sign": {"agree": 3, "disagree": 0}, "on_each_pair's_order": {"agree": 2, "disagree": 0, "too_close_to_tell": 1}, "mean_difference": 0.397, "mean_absolute_difference_as_percent_of_the_mean_size": 20.6, "mean_absolute_difference_in_changes_between_members_as_percent_of_their_mean_size": 5.9}, "RPBE against r²SCAN+rVV10": {"on_each_member's_sign": {"agree": 3, "disagree": 0}, "on_each_pair's_order": {"agree": 2, "disagree": 0, "too_close_to_tell": 1}, "mean_difference": -0.13, "mean_absolute_difference_as_percent_of_the_mean_size": 6.7, "mean_absolute_difference_in_changes_between_members_as_percent_of_their_mean_size": 52.9}}}, {"quantity": "the largest rise on the whole way from the reactants to the products, any desorption included, in eV", "methods_and_checks": ["Plane-wave PAW DFT on slabs in the DFT code, with no zero-point terms. A learned potential proposed the structures, r²SCAN+rVV10 converged them, and any other method is a single point on those. This sort of step hasn't been checked against measurements. Where 17 of our saddles' energies from the gas were set against experiments, mostly for small molecules on silicon and metals, r²SCAN+rVV10 was off by 0.38 eV on average (70% of their mean size), and too low in 16. On the same structures the error was 0.30 eV (55%) in rev-vdW-DF2, 0.28 eV (51%) in RPBE. RPBE has no dispersion term, so can put a state that dispersion binds, as it does a large adsorbed molecule, far too high. The methods' agreement is therefore also counted without it. A value “on a cluster” is a hybrid's on the slab, corrected to the named method on a cluster that is cut from it, and so isn't independent of that hybrid's."], "members": [{"member": "at a surface Ge atom next to Ge", "r²SCAN+rVV10": 1.87, "CCSD(T) on a cluster": 2.27, "HSE06-D3(BJ)": 1.96, "rev-vdW-DF2": 1.66, "RPBE": 1.88, "ωB97M-V": 2.36}, {"member": "at a surface Ge atom next to Si", "r²SCAN+rVV10": 1.87, "CCSD(T) on a cluster": 2.27, "HSE06-D3(BJ)": 1.95, "rev-vdW-DF2": 1.66, "RPBE": 1.87, "ωB97M-V": 2.36}, {"member": "at a surface Si atom", "r²SCAN+rVV10": 2.04, "CCSD(T) on a cluster": 2.43, "HSE06-D3(BJ)": 2.09, "rev-vdW-DF2": 1.9, "RPBE": 2.18, "ωB97M-V": 2.47}], "agreement": {"margin": 0.03, "all methods but CCSD(T) on a cluster and RPBE": {"on_each_member's_sign": {"agree": 3, "disagree": 0}, "on_each_pair's_order": {"agree": 2, "disagree": 0, "too_close_to_tell": 1}}, "all methods": {"on_each_member's_sign": {"agree": 3, "disagree": 0}, "on_each_pair's_order": {"agree": 2, "disagree": 0, "too_close_to_tell": 1}}, "HSE06-D3(BJ) against r²SCAN+rVV10": {"on_each_member's_sign": {"agree": 3, "disagree": 0}, "on_each_pair's_order": {"agree": 2, "disagree": 0, "too_close_to_tell": 1}, "mean_difference": 0.0733, "mean_absolute_difference_as_percent_of_the_mean_size": 3.8, "mean_absolute_difference_in_changes_between_members_as_percent_of_their_mean_size": 23.5}, "rev-vdW-DF2 against r²SCAN+rVV10": {"on_each_member's_sign": {"agree": 3, "disagree": 0}, "on_each_pair's_order": {"agree": 2, "disagree": 0, "too_close_to_tell": 1}, "mean_difference": -0.187, "mean_absolute_difference_as_percent_of_the_mean_size": 9.7, "mean_absolute_difference_in_changes_between_members_as_percent_of_their_mean_size": 41.2}, "ωB97M-V against r²SCAN+rVV10": {"on_each_member's_sign": {"agree": 3, "disagree": 0}, "on_each_pair's_order": {"agree": 2, "disagree": 0, "too_close_to_tell": 1}, "mean_difference": 0.47, "mean_absolute_difference_as_percent_of_the_mean_size": 24.4, "mean_absolute_difference_in_changes_between_members_as_percent_of_their_mean_size": 35.3}, "CCSD(T) on a cluster against r²SCAN+rVV10": {"on_each_member's_sign": {"agree": 3, "disagree": 0}, "on_each_pair's_order": {"agree": 2, "disagree": 0, "too_close_to_tell": 1}, "mean_difference": 0.397, "mean_absolute_difference_as_percent_of_the_mean_size": 20.6, "mean_absolute_difference_in_changes_between_members_as_percent_of_their_mean_size": 5.9}, "RPBE against r²SCAN+rVV10": {"on_each_member's_sign": {"agree": 3, "disagree": 0}, "on_each_pair's_order": {"agree": 2, "disagree": 0, "too_close_to_tell": 1}, "mean_difference": 0.05, "mean_absolute_difference_as_percent_of_the_mean_size": 2.6, "mean_absolute_difference_in_changes_between_members_as_percent_of_their_mean_size": 82.4}}}, {"quantity": "the saddle's energy from the gas, in eV", "methods_and_checks": ["Plane-wave PAW DFT on slabs in the DFT code, with no zero-point terms. A learned potential proposed the structures, r²SCAN+rVV10 converged them, and any other method is a single point on those. This sort of step hasn't been checked against measurements. Where 17 of our saddles' energies from the gas were set against experiments, mostly for small molecules on silicon and metals, r²SCAN+rVV10 was off by 0.38 eV on average (70% of their mean size), and too low in 16. On the same structures the error was 0.30 eV (55%) in rev-vdW-DF2, 0.28 eV (51%) in RPBE. RPBE has no dispersion term, so can put a state that dispersion binds, as it does a large adsorbed molecule, far too high. The methods' agreement is therefore also counted without it. A value “on a cluster” is a hybrid's on the slab, corrected to the named method on a cluster that is cut from it, and so isn't independent of that hybrid's."], "members": [{"member": "at a surface Ge atom next to Ge", "r²SCAN+rVV10": 1.69, "CCSD(T) on a cluster": 2.03, "HSE06-D3(BJ)": 1.66, "rev-vdW-DF2": 1.48, "RPBE": 1.88, "ωB97M-V": 2.12}, {"member": "at a surface Ge atom next to Si", "r²SCAN+rVV10": 1.69, "CCSD(T) on a cluster": 2.03, "HSE06-D3(BJ)": 1.66, "rev-vdW-DF2": 1.48, "RPBE": 1.87, "ωB97M-V": 2.12}, {"member": "at a surface Si atom", "r²SCAN+rVV10": 1.84, "CCSD(T) on a cluster": 2.16, "HSE06-D3(BJ)": 1.76, "rev-vdW-DF2": 1.7, "RPBE": 2.18, "ωB97M-V": 2.19}], "agreement": {"margin": 0.03, "all methods but CCSD(T) on a cluster and RPBE": {"on_each_member's_sign": {"agree": 3, "disagree": 0}, "on_each_pair's_order": {"agree": 2, "disagree": 0, "too_close_to_tell": 1}}, "all methods": {"on_each_member's_sign": {"agree": 3, "disagree": 0}, "on_each_pair's_order": {"agree": 2, "disagree": 0, "too_close_to_tell": 1}}, "HSE06-D3(BJ) against r²SCAN+rVV10": {"on_each_member's_sign": {"agree": 3, "disagree": 0}, "on_each_pair's_order": {"agree": 2, "disagree": 0, "too_close_to_tell": 1}, "mean_difference": -0.0467, "mean_absolute_difference_as_percent_of_the_mean_size": 2.7, "mean_absolute_difference_in_changes_between_members_as_percent_of_their_mean_size": 33.3}, "rev-vdW-DF2 against r²SCAN+rVV10": {"on_each_member's_sign": {"agree": 3, "disagree": 0}, "on_each_pair's_order": {"agree": 2, "disagree": 0, "too_close_to_tell": 1}, "mean_difference": -0.187, "mean_absolute_difference_as_percent_of_the_mean_size": 10.7, "mean_absolute_difference_in_changes_between_members_as_percent_of_their_mean_size": 46.7}, "ωB97M-V against r²SCAN+rVV10": {"on_each_member's_sign": {"agree": 3, "disagree": 0}, "on_each_pair's_order": {"agree": 2, "disagree": 0, "too_close_to_tell": 1}, "mean_difference": 0.403, "mean_absolute_difference_as_percent_of_the_mean_size": 23.2, "mean_absolute_difference_in_changes_between_members_as_percent_of_their_mean_size": 53.3}, "CCSD(T) on a cluster against r²SCAN+rVV10": {"on_each_member's_sign": {"agree": 3, "disagree": 0}, "on_each_pair's_order": {"agree": 2, "disagree": 0, "too_close_to_tell": 1}, "mean_difference": 0.333, "mean_absolute_difference_as_percent_of_the_mean_size": 19.2, "mean_absolute_difference_in_changes_between_members_as_percent_of_their_mean_size": 13.3}, "RPBE against r²SCAN+rVV10": {"on_each_member's_sign": {"agree": 3, "disagree": 0}, "on_each_pair's_order": {"agree": 2, "disagree": 0, "too_close_to_tell": 1}, "mean_difference": 0.237, "mean_absolute_difference_as_percent_of_the_mean_size": 13.6, "mean_absolute_difference_in_changes_between_members_as_percent_of_their_mean_size": 106.7}}}, {"quantity": "the adsorption energy, in eV", "methods_and_checks": ["Plane-wave PAW DFT on slabs in the DFT code, with no zero-point terms. A learned potential proposed the structures, r²SCAN+rVV10 converged them, and any other method is a single point on those. This sort of step hasn't been checked against measurements. Where 17 of our saddles' energies from the gas were set against experiments, mostly for small molecules on silicon and metals, r²SCAN+rVV10 was off by 0.38 eV on average (70% of their mean size), and too low in 16. On the same structures the error was 0.30 eV (55%) in rev-vdW-DF2, 0.28 eV (51%) in RPBE. RPBE has no dispersion term, so can put a state that dispersion binds, as it does a large adsorbed molecule, far too high. The methods' agreement is therefore also counted without it. A value “on a cluster” is a hybrid's on the slab, corrected to the named method on a cluster that is cut from it, and so isn't independent of that hybrid's."], "members": [{"member": "at a surface Ge atom next to Ge", "r²SCAN+rVV10": -0.18, "CCSD(T) on a cluster": -0.24, "HSE06-D3(BJ)": -0.3, "rev-vdW-DF2": -0.18, "RPBE": 0.17, "ωB97M-V": -0.24}, {"member": "at a surface Ge atom next to Si", "r²SCAN+rVV10": -0.18, "CCSD(T) on a cluster": -0.24, "HSE06-D3(BJ)": -0.29, "rev-vdW-DF2": -0.18, "RPBE": 0.17, "ωB97M-V": -0.24}, {"member": "at a surface Si atom", "r²SCAN+rVV10": -0.2, "CCSD(T) on a cluster": -0.27, "HSE06-D3(BJ)": -0.34, "rev-vdW-DF2": -0.2, "RPBE": 0.2, "ωB97M-V": -0.28}], "agreement": {"margin": 0.03, "all methods but CCSD(T) on a cluster and RPBE": {"on_each_member's_sign": {"agree": 3, "disagree": 0}, "on_each_pair's_order": {"agree": 0, "disagree": 0, "too_close_to_tell": 3}}, "all methods": {"on_each_member's_sign": {"agree": 0, "disagree": 3}, "on_each_pair's_order": {"agree": 0, "disagree": 0, "too_close_to_tell": 3}}, "HSE06-D3(BJ) against r²SCAN+rVV10": {"on_each_member's_sign": {"agree": 3, "disagree": 0}, "on_each_pair's_order": {"agree": 0, "disagree": 0, "too_close_to_tell": 3}, "mean_difference": -0.123, "mean_absolute_difference_as_percent_of_the_mean_size": 66.1, "mean_absolute_difference_in_changes_between_members_as_percent_of_their_mean_size": null}, "rev-vdW-DF2 against r²SCAN+rVV10": {"on_each_member's_sign": {"agree": 3, "disagree": 0}, "on_each_pair's_order": {"agree": 0, "disagree": 0, "too_close_to_tell": 3}, "mean_difference": 0.0, "mean_absolute_difference_as_percent_of_the_mean_size": 0.0, "mean_absolute_difference_in_changes_between_members_as_percent_of_their_mean_size": null}, "ωB97M-V against r²SCAN+rVV10": {"on_each_member's_sign": {"agree": 3, "disagree": 0}, "on_each_pair's_order": {"agree": 0, "disagree": 0, "too_close_to_tell": 3}, "mean_difference": -0.0667, "mean_absolute_difference_as_percent_of_the_mean_size": 35.7, "mean_absolute_difference_in_changes_between_members_as_percent_of_their_mean_size": null}, "CCSD(T) on a cluster against r²SCAN+rVV10": {"on_each_member's_sign": {"agree": 3, "disagree": 0}, "on_each_pair's_order": {"agree": 0, "disagree": 0, "too_close_to_tell": 3}, "mean_difference": -0.0633, "mean_absolute_difference_as_percent_of_the_mean_size": 33.9, "mean_absolute_difference_in_changes_between_members_as_percent_of_their_mean_size": null}, "RPBE against r²SCAN+rVV10": {"on_each_member's_sign": {"agree": 0, "disagree": 3}, "on_each_pair's_order": {"agree": 0, "disagree": 0, "too_close_to_tell": 3}, "mean_difference": 0.367, "mean_absolute_difference_as_percent_of_the_mean_size": 196.4, "mean_absolute_difference_in_changes_between_members_as_percent_of_their_mean_size": null}}}, {"quantity": "the reaction energy, in eV", "methods_and_checks": ["Plane-wave PAW DFT on slabs in the DFT code, with no zero-point terms. A learned potential proposed the structures, r²SCAN+rVV10 converged them, and any other method is a single point on those. This sort of step hasn't been checked against measurements. Where 17 of our saddles' energies from the gas were set against experiments, mostly for small molecules on silicon and metals, r²SCAN+rVV10 was off by 0.38 eV on average (70% of their mean size), and too low in 16. On the same structures the error was 0.30 eV (55%) in rev-vdW-DF2, 0.28 eV (51%) in RPBE. RPBE has no dispersion term, so can put a state that dispersion binds, as it does a large adsorbed molecule, far too high. The methods' agreement is therefore also counted without it. A value “on a cluster” is a hybrid's on the slab, corrected to the named method on a cluster that is cut from it, and so isn't independent of that hybrid's."], "members": [{"member": "at a surface Ge atom next to Ge", "r²SCAN+rVV10": -0.5, "CCSD(T) on a cluster": -0.49, "HSE06-D3(BJ)": -0.6, "rev-vdW-DF2": -0.55, "RPBE": -0.29, "ωB97M-V": -0.44}, {"member": "at a surface Ge atom next to Si", "r²SCAN+rVV10": -0.49, "CCSD(T) on a cluster": -0.49, "HSE06-D3(BJ)": -0.6, "rev-vdW-DF2": -0.54, "RPBE": -0.27, "ωB97M-V": -0.44}, {"member": "at a surface Si atom", "r²SCAN+rVV10": -0.41, "CCSD(T) on a cluster": -0.39, "HSE06-D3(BJ)": -0.52, "rev-vdW-DF2": -0.44, "RPBE": -0.17, "ωB97M-V": -0.36}], "agreement": {"margin": 0.03, "all methods but CCSD(T) on a cluster and RPBE": {"on_each_member's_sign": {"agree": 3, "disagree": 0}, "on_each_pair's_order": {"agree": 2, "disagree": 0, "too_close_to_tell": 1}}, "all methods": {"on_each_member's_sign": {"agree": 3, "disagree": 0}, "on_each_pair's_order": {"agree": 2, "disagree": 0, "too_close_to_tell": 1}}, "HSE06-D3(BJ) against r²SCAN+rVV10": {"on_each_member's_sign": {"agree": 3, "disagree": 0}, "on_each_pair's_order": {"agree": 2, "disagree": 0, "too_close_to_tell": 1}, "mean_difference": -0.107, "mean_absolute_difference_as_percent_of_the_mean_size": 22.9, "mean_absolute_difference_in_changes_between_members_as_percent_of_their_mean_size": 11.1}, "rev-vdW-DF2 against r²SCAN+rVV10": {"on_each_member's_sign": {"agree": 3, "disagree": 0}, "on_each_pair's_order": {"agree": 2, "disagree": 0, "too_close_to_tell": 1}, "mean_difference": -0.0433, "mean_absolute_difference_as_percent_of_the_mean_size": 9.3, "mean_absolute_difference_in_changes_between_members_as_percent_of_their_mean_size": 22.2}, "ωB97M-V against r²SCAN+rVV10": {"on_each_member's_sign": {"agree": 3, "disagree": 0}, "on_each_pair's_order": {"agree": 2, "disagree": 0, "too_close_to_tell": 1}, "mean_difference": 0.0533, "mean_absolute_difference_as_percent_of_the_mean_size": 11.4, "mean_absolute_difference_in_changes_between_members_as_percent_of_their_mean_size": 11.1}, "CCSD(T) on a cluster against r²SCAN+rVV10": {"on_each_member's_sign": {"agree": 3, "disagree": 0}, "on_each_pair's_order": {"agree": 2, "disagree": 0, "too_close_to_tell": 1}, "mean_difference": 0.01, "mean_absolute_difference_as_percent_of_the_mean_size": 2.1, "mean_absolute_difference_in_changes_between_members_as_percent_of_their_mean_size": 22.2}, "RPBE against r²SCAN+rVV10": {"on_each_member's_sign": {"agree": 3, "disagree": 0}, "on_each_pair's_order": {"agree": 2, "disagree": 0, "too_close_to_tell": 1}, "mean_difference": 0.223, "mean_absolute_difference_as_percent_of_the_mean_size": 47.9, "mean_absolute_difference_in_changes_between_members_as_percent_of_their_mean_size": 33.3}}}]}